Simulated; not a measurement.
{"formula": "MgMn2(PO4)2", "space_group": "C2/c", "property": "Bader charges", "method": {"name": "r²SCAN+U (U = 1.7 eV on Mn), with Bader's analysis of the density", "program": "our DFT code", "known_error": "In our tests on over 100 crystals, our DFT code's and VASP's mean charges of an element differed by 0.01 e in the median, and by about 0.3 e at most, in perchlorates, where our DFT code's match a calculation with all the electrons."}, "notes": ["Sites are numbered by element in the order of the structure's list, and are given only where an element's atoms differ by 0.05 e or more.", "A Bader charge is not an oxidation state: in a salt it's usually smaller, and in an alloy it also counts how the atoms share the space.", "Our own script averages the atoms' charges, and gives any maximum of the density on a bond between two like atoms of a non-metal or metalloid to those atoms.", "The remaining notes are on the crystal's structure and ground state.", "In our tests on oxides of divalent Mn or Ni, the gap in r²SCAN with a U was mostly too narrow, by up to 1.8 eV.", "r²SCAN+U can choose the wrong magnetic order, or give one to a crystal that really has none."], "values": {"mean_charges_e": {"Mg": 1.79, "Mn": 1.58, "P": 3.87, "O": -1.59}, "charges_of_unlike_sites_e": {"Mn1": 1.61, "Mn2": 1.55, "Mn3": 1.58, "O1": -1.56, "O2": -1.57, "O3": -1.56, "O4": -1.58, "O5": -1.6, "O6": -1.63, "O7": -1.6, "O8": -1.6}, "mean_basin_volumes_Å3": {"Mg": 5.2, "Mn": 10.8, "P": 2.8, "O": 14.8}}, "structure": {"cell": {"a": 15.958, "b": 4.908, "c": 17.162, "beta": 115.89}, "sites": [["Mg", "8f", 0.2381, 0.0783, 0.165], ["Mn", "4a", 0, 0, 0], ["Mn", "4e", 0, 0.6857, 0.25], ["Mn", "8f", 0.1328, 0.433, 0.9618], ["P", "8f", 0.1016, 0.469, 0.6331], ["P", "8f", 0.1579, 0.0517, 0.3789], ["O", "8f", 0.0123, 0.4733, 0.6466], ["O", "8f", 0.0793, 0.3486, 0.0528], ["O", "8f", 0.1082, 0.054, 0.7866], ["O", "8f", 0.1025, -0.0101, 0.9329], ["O", "8f", 0.1224, 0.1783, 0.6121], ["O", "8f", 0.187, 0.4151, 0.211], ["O", "8f", 0.1821, 0.358, 0.3817], ["O", "8f", 0.2472, 0.1245, 0.9215]], "relaxed_in": "r²SCAN+U (U = 1.7 eV on Mn)", "starting_structure": "a calculated one from the Materials Project"}, "ground_state": {"method": "r²SCAN+U", "program": "our DFT code", "energy_above_hull_meV_per_atom": 36, "magnetic_order": "antiferromagnetic"}, "run_times": {"this_property": ["Our DFT code, r²SCAN+U single point with Bader charges (104 atoms, 50 k-points, spin-polarised): 5.2 min on 32 vCPUs (Intel Xeon)."]}}